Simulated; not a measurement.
{"material": "HfO2 with Nd on 6.25% of the cation sites and compensating vacancies on 1.56% of the O sites, as a (001) film at 0% biaxial strain", "series": ["HfO2 with 2 X on cation sites and 1 anion vacancy, in a cell of 32 formula units, as a (001) film at 0% strain: the element X changes", "Fluorite oxides with 2 Nd on cation sites and 1 anion vacancy, in a cell of 32 formula units, as a (001) film at 0% strain: the host changes", "HfO2 with 2 Nd on cation sites and 1 anion vacancy, in a cell of 32 formula units, as a (001) film: the strain changes"], "method": "Plane-wave PAW DFT in our DFT code, with static nuclei, in a neutral periodic cell of 32 formula units, Hf30Nd2O63. Structures were searched with the learned potential PET-MAD, which also proposed the steps, and relaxed on r²SCAN+rVV10's forces at the k-point (¼, ¼, ¼). Values in r²SCAN, PBEsol and LDA are each relaxed again in that functional, on its own lattice, and HSE06's are single points on the r²SCAN+rVV10 structures. Energies, gaps and charges are taken on four k-points that include Γ, after a search for lower electronic states, which also tries spin in the main method, and in the others if the gap is narrow. A gap is between the last filled and the first empty level there, a defect's included. The smooth cutoff is centred at 570 eV, or 510 eV in HSE06. The film is a bulk cell with no surfaces, whose plane is held at this strain from the same composition's stress-free polar phase (positive is tensile). It can stretch and shear out of that plane. The polar phase's long axis is a, its polar and spacer layers alternate along b, and its polar axis is c. Space groups are those of the pure oxides. The starting state was tested for a plateau by relaxing its atoms further, towards 0.001 eV/Å, and then its cell if they moved, and any fall of over 0.5 meV per formula unit was kept. The reversed states and any minimum on a route weren't tested so. The cations are in one fixed quasi-random arrangement. The 4f shell of Nd is held in the core. Coordinations are Hoppe's effective ones, with their weighted bond lengths. The dopants' and vacancies' sites aren't searched again in the reversed state, so it can differ in energy. Uniform reversal is a climbing elastic band on which the rows of anions along c are held in step, as is the ions' net shift along a and b. The atoms are otherwise free. A barrier is its top over the starting state. That top wasn't tested for a second unstable direction, so a lower way may lie beside it. The polarisation is half the charge that a reversal moves along c, by Berry phases. Those phases, and the images' and the reversed state's energies, are at (¼, ¼, ¼). The steepest slope is the field along c at which the band's own path would run downhill throughout. Nothing is relaxed in a field, so it only estimates the intrinsic coercive field. Real films switch by nuclei and moving walls, at lower fields. The free path holds no atoms, and its barrier depends on the cell's size. It was searched with PET-MAD, on which its way between the saddles rests. The other methods have only the saddle that is highest in the main one.", "known_errors": ["The checks against measurements give mean differences, for r²SCAN+rVV10 unless another method is named. Our marks were set beforehand. A value's is in brackets, and changes between compositions or stresses have to be within 50% of their size, with 80% going the right way.", "The polarisation by the tetragonal route, against spontaneous ones inferred from Y-doped HfO2 films: 12% off on 3 values (mark 20%). This met our marks.", "That polarisation, against √3 times the remanent one of (111) HfO2 films with Ce, Y or Zr: 2.1 times as large on 5 values (mark 20%); the changes are 46% off; 2 of 2 go the right way. This missed our marks. A remanent value counts only the part of a film that is polar and switches.", "The steepest slope of a uniform reversal's energy against its polarisation, on the route where it's least, against the coercive fields along c of (111) HfO2 films with Ce, Y or Zr: 7.7 times as large on 5 values (mark 50%). This missed our marks. Films switch by nuclei and moving walls.", "Barriers have no measured values. Other dopants weren't checked, nor the effects of vacancies or strain.", "VASP's r²SCAN+rVV10 differs by 4% on 22 barriers (of 74 meV per formula unit on average).", "In undoped crystals, on 24 barriers (of 106 meV per formula unit on average), the differences from the RPA are 5% for r²SCAN+rVV10, 7% for r²SCAN, 5% for PBEsol, 9% for LDA and 12% for HSE06.", "The free path is searched twice, the second time harder, and the lower sound one is kept. ", "Our DFT code warns that the Berry phases' mesh is coarse, but 2×2×4 k-points changed 15 polarisations by 0.3% at most.", "Another quasi-random arrangement of the dopants changed 48 uniform barriers by 11% on average, and 37 meV per formula unit at most."], "starting_state": {"r²SCAN+rVV10": {"a_b_c_A": [5.258, 5.041, 5.083], "angles_deg": [89.7, 90.0, 90.0], "volume_per_cation_site_A3": 33.68, "by_element": {"Nd": {"coordination": 6.5, "bond_A": 2.344, "bader_charge_e": 2.2}, "Hf": {"coordination": 6.6, "bond_A": 2.129, "bader_charge_e": 2.73}, "O": {"coordination": 3.3, "bond_A": 2.134, "bader_charge_e": -1.37}}, "mean_anion_shifts_from_fluorite_A": {"tetragonal_along_a": 0.347, "polar_along_c": 0.276, "antipolar_along_c": 0.277}, "mean_stress_in_the_plane_GPa": 0.0}, "gap_eV": {"r²SCAN+rVV10": 3.86, "HSE06": 4.94}}, "uniform_reversal": {"by the tetragonal structure": {"motion": "The threefold oxygens go back through their fluorite sites, and the same layers end polar.", "barrier_meV_per_formula_unit": {"r²SCAN+rVV10": 68.7, "r²SCAN": 64.4, "PBEsol": 62.7, "LDA": 64.8, "HSE06": 60.6}, "polarisation_uC_per_cm2": {"r²SCAN+rVV10": 48.4, "r²SCAN": 46.5, "PBEsol": 48.6, "LDA": 50.8}, "steepest_slope_as_a_field_there_and_back_MV_per_cm": {"r²SCAN+rVV10": [15.5, 10.9], "r²SCAN": [16.9, 11.2], "PBEsol": [16.5, 12.0], "LDA": [17.2, 12.9]}, "reversed_state's_energy_meV_per_formula_unit": {"r²SCAN+rVV10": 35.9, "r²SCAN": 34.5, "PBEsol": 30.9, "LDA": 32.1}, "r²SCAN+rVV10": {"tetragonal_minimum": "a distorted one, in which only 34% of the Hf and Zr that could have eight bonds keep them", "anions'_mean_travel_against_the_cations_A": 0.531, "effective_charge_of_an_anion_over_that_travel_e": -1.95, "images": {"charge_switched_uC_per_cm2": [0.0, 6.7, 15.8, 25.7, 35.8, 43.4, 48.5, 51.8, 56.6, 68.9, 77.5, 88.4, 96.8], "energy_meV_per_formula_unit": [0.0, 11.8, 37.0, 57.7, 64.8, 56.2, 46.2, 54.6, 66.1, 68.6, 63.9, 46.2, 35.9], "largest_force_left_eV_per_A": 0.07}}, "top": {"r²SCAN+rVV10": {"a_b_c_A": [5.258, 5.041, 5.106], "angles_deg": [91.2, 88.2, 90.0], "volume_per_cation_site_A3": 33.81, "by_element": {"Nd": {"coordination": 7.2, "bond_A": 2.357, "bader_charge_e": 2.21}, "Hf": {"coordination": 6.3, "bond_A": 2.119, "bader_charge_e": 2.73}, "O": {"coordination": 3.2, "bond_A": 2.129, "bader_charge_e": -1.37}}, "mean_anion_shifts_from_fluorite_A": {"tetragonal_along_a": 0.3, "polar_along_c": -0.1, "antipolar_along_c": -0.104}, "mean_stress_in_the_plane_GPa": -1.3}, "gap_eV": {"r²SCAN+rVV10": 4.13, "HSE06": 5.23}}}, "with the layers changing roles": {"motion": "The spacer layers turn polar as the polar ones turn into spacers. Halfway is the Pbcn structure, or the tetragonal one where the antipolar shift vanishes.", "barrier_meV_per_formula_unit": {"r²SCAN+rVV10": 55.1, "r²SCAN": 43.5, "PBEsol": 48.0, "LDA": 58.7, "HSE06": 41.0}, "polarisation_uC_per_cm2": {"r²SCAN+rVV10": 48.3, "r²SCAN": 45.9, "PBEsol": 48.2, "LDA": 50.7}, "steepest_slope_as_a_field_there_and_back_MV_per_cm": {"r²SCAN+rVV10": [16.6, 9.0], "r²SCAN": [15.2, 9.8], "PBEsol": [16.2, 9.8], "LDA": [18.1, 9.8]}, "reversed_state's_energy_meV_per_formula_unit": {"r²SCAN+rVV10": 25.3, "r²SCAN": 23.8, "PBEsol": 23.4, "LDA": 25.3}, "antipolar_shift_near_halfway_A": {"r²SCAN+rVV10": 0.22, "r²SCAN": 0.23, "PBEsol": 0.23, "LDA": 0.21}, "r²SCAN+rVV10": {"anions'_mean_travel_against_the_cations_A": 0.531, "effective_charge_of_an_anion_over_that_travel_e": -1.94, "images": {"charge_switched_uC_per_cm2": [0.0, 4.9, 10.1, 15.6, 20.7, 24.9, 32.3, 38.5, 44.5, 49.1, 53.1, 57.3, 62.7, 68.6, 71.8, 76.0, 79.8, 81.5, 83.7, 86.8, 90.1, 93.5, 96.7], "energy_meV_per_formula_unit": [0.0, 7.0, 24.1, 42.0, 53.0, 55.2, 51.3, 47.8, 43.1, 35.9, 33.1, 37.4, 41.9, 45.7, 43.7, 36.2, 30.4, 34.4, 39.7, 38.9, 33.5, 28.4, 25.3], "largest_force_left_eV_per_A": 0.06}}, "top": {"r²SCAN+rVV10": {"a_b_c_A": [5.258, 5.041, 5.145], "angles_deg": [89.9, 93.6, 90.0], "volume_per_cation_site_A3": 34.03, "by_element": {"Nd": {"coordination": 6.7, "bond_A": 2.343, "bader_charge_e": 2.2}, "Hf": {"coordination": 6.3, "bond_A": 2.109, "bader_charge_e": 2.73}, "O": {"coordination": 3.2, "bond_A": 2.118, "bader_charge_e": -1.37}}, "mean_anion_shifts_from_fluorite_A": {"tetragonal_along_a": 0.35, "polar_along_c": 0.137, "antipolar_along_c": 0.217}, "mean_stress_in_the_plane_GPa": -4.1}, "gap_eV": {"r²SCAN+rVV10": 3.8, "HSE06": 4.9}}}, "across the cation planes": {"motion": "The threefold oxygens go on through a plane of cations, by the Pbcm structure. That moves charge the opposite way to the other two routes.", "barrier_meV_per_formula_unit": {"r²SCAN+rVV10": 156.8, "r²SCAN": 168.5, "PBEsol": 156.9, "LDA": 154.6, "HSE06": 182.8}, "polarisation_uC_per_cm2": {"r²SCAN+rVV10": 66.6, "r²SCAN": 68.1, "PBEsol": 66.8, "LDA": 66.4}, "steepest_slope_as_a_field_there_and_back_MV_per_cm": {"r²SCAN+rVV10": [18.2, 17.7], "r²SCAN": [18.8, 18.6], "PBEsol": [18.1, 18.2], "LDA": [19.0, 18.5]}, "reversed_state's_energy_meV_per_formula_unit": {"r²SCAN+rVV10": 4.9, "r²SCAN": 5.1, "PBEsol": 4.3, "LDA": 4.1}, "r²SCAN+rVV10": {"anions'_mean_travel_against_the_cations_A": 0.697, "effective_charge_of_an_anion_over_that_travel_e": -2.04, "images": {"charge_switched_uC_per_cm2": [0.0, 7.8, 17.6, 31.0, 47.3, 65.5, 84.5, 101.3, 115.2, 125.8, 133.3], "energy_meV_per_formula_unit": [0.0, 11.5, 47.6, 93.4, 138.2, 156.7, 139.6, 97.8, 48.3, 14.6, 4.9], "largest_force_left_eV_per_A": 0.03}}, "top": {"r²SCAN+rVV10": {"a_b_c_A": [5.258, 5.041, 4.987], "angles_deg": [91.0, 89.9, 90.0], "volume_per_cation_site_A3": 33.04, "by_element": {"Nd": {"coordination": 6.6, "bond_A": 2.373, "bader_charge_e": 2.19}, "Hf": {"coordination": 6.2, "bond_A": 2.116, "bader_charge_e": 2.71}, "O": {"coordination": 3.1, "bond_A": 2.113, "bader_charge_e": -1.36}}, "mean_anion_shifts_from_fluorite_A": {"tetragonal_along_a": 0.353, "polar_along_c": 0.608, "antipolar_along_c": 0.606}, "mean_stress_in_the_plane_GPa": 0.7}, "gap_eV": {"r²SCAN+rVV10": 3.88, "HSE06": 4.92}}}}, "easiest_uniform_route": {"r²SCAN+rVV10": "with the layers changing roles", "r²SCAN": "with the layers changing roles", "PBEsol": "with the layers changing roles", "LDA": "with the layers changing roles", "HSE06": "with the layers changing roles"}, "lowest_free_path_found": {"search": "PET-MAD relaxed 14 paths, towards 3 reversed states. The one that was kept, by its r²SCAN+rVV10 top, began as the route across the cation planes, taken by single rows of oxygen. It has 10 high summits in PET-MAD, of which r²SCAN+rVV10 refined 1.", "barrier_meV_per_formula_unit": {"r²SCAN+rVV10": 38.7, "r²SCAN": 33.4, "PBEsol": 30.1, "LDA": 36.9, "HSE06": 32.8}, "PET-MAD": {"deepest_well_on_the_way_under_both_polar_states_meV_per_formula_unit": 25}, "r²SCAN+rVV10": {"barrier_eV_per_cell": 1.24, "barrier_over_the_lowest_uniform_one": 0.7, "rows_of_oxygen_at_the_top": {"under a fifth of the way": 4, "on their way": 4, "over four fifths of the way": 0}}, "top": {"r²SCAN+rVV10": {"a_b_c_A": [5.258, 5.041, 5.165], "angles_deg": [95.4, 90.2, 90.0], "volume_per_cation_site_A3": 34.07, "by_element": {"Nd": {"coordination": 6.2, "bond_A": 2.325, "bader_charge_e": 2.2}, "Hf": {"coordination": 6.5, "bond_A": 2.125, "bader_charge_e": 2.72}, "O": {"coordination": 3.3, "bond_A": 2.129, "bader_charge_e": -1.36}}, "mean_anion_shifts_from_fluorite_A": {"tetragonal_along_a": 0.303, "polar_along_c": 0.526, "antipolar_along_c": 0.524}, "mean_stress_in_the_plane_GPa": 0.2}, "gap_eV": {"r²SCAN+rVV10": 3.98, "HSE06": 5.05}}}, "changes": {"from": "HfO2 with Nd on 6.25% of the cation sites and compensating vacancies on 1.56% of the O sites, stress-free", "the barrier to uniform reversal by the tetragonal structure, in meV per formula unit": {"r²SCAN+rVV10": 11.5, "r²SCAN": 6.6, "PBEsol": 11.6, "LDA": 15.2, "HSE06": 10.4, "methods_agree_on_the_sign": "yes"}, "the barrier to uniform reversal with the layers changing roles, in meV per formula unit": {"r²SCAN": -19.3, "HSE06": -10.4, "methods_agree_on_the_sign": "yes among these, but there is no value in LDA", "note": "The other case's record lists a doubt on this."}, "the barrier to uniform reversal across the cation planes, in meV per formula unit": {"r²SCAN+rVV10": 1.8, "r²SCAN": 2.3, "PBEsol": 2.0, "LDA": 2.0, "HSE06": 0.9, "methods_agree_on_the_sign": "too close to tell"}, "the barrier on the lowest free path found, in meV per formula unit": {"r²SCAN+rVV10": -7.8, "r²SCAN": -18.6, "PBEsol": -17.6, "LDA": -8.4, "methods_agree_on_the_sign": "yes"}, "the polarisation that reverses by the tetragonal structure, in μC/cm²": {"r²SCAN+rVV10": -0.2, "r²SCAN": -0.2, "PBEsol": -0.2, "LDA": -0.2, "methods_agree_on_the_sign": "too close to tell"}, "the polarisation that reverses across the cation planes, in μC/cm²": {"r²SCAN+rVV10": 0.1, "r²SCAN": 0.2, "PBEsol": 0.1, "LDA": 0.1, "methods_agree_on_the_sign": "too close to tell"}}, "r²SCAN+rVV10_structure_at_the_top_with_the_layers_changing_roles": {"cell_A": [[10.516, 0.0, 0.0], [0.0, 10.081, 0.0], [-0.641, 0.021, 10.271]], "fractional_positions": {"Nd": "0.0015 0.0054 0.0159; 0.2437 0.4972 0.2594", "Hf": "0.0255 0.0105 0.5008; 0.9819 0.2530 0.2647; 0.9759 0.2568 0.7668; 0.0041 0.5148 0.0030; 0.0256 0.5116 0.5052; 0.9849 0.7412 0.2569; 0.9820 0.7592 0.7643; 0.2383 0.0034 0.2688; 0.2289 0.9891 0.7623; 0.2508 0.2289 0.9890; 0.2754 0.2368 0.5064; 0.2294 0.4937 0.7674; 0.2555 0.7399 0.0028; 0.2777 0.7411 0.5064; 0.5038 0.0185 0.0102; 0.5296 0.0104 0.5069; 0.5072 0.2477 0.2720; 0.4827 0.2607 0.7687; 0.5046 0.5172 0.0005; 0.5244 0.5183 0.5021; 0.4859 0.7531 0.2570; 0.4813 0.7633 0.7714; 0.7404 0.0044 0.2567; 0.7328 0.9867 0.7716; 0.7542 0.2421 0.0061; 0.7765 0.2359 0.5061; 0.7296 0.5090 0.2565; 0.7309 0.4925 0.7639; 0.7556 0.7363 0.0014; 0.7784 0.7404 0.5018", "O": "0.1544 0.1474 0.1360; 0.1182 0.1433 0.3778; 0.1740 0.1178 0.6208; 0.1119 0.1398 0.8695; 0.0588 0.3987 0.1644; 0.1683 0.3913 0.4347; 0.0677 0.4004 0.6778; 0.1562 0.3958 0.9315; 0.1229 0.6536 0.1183; 0.1194 0.6437 0.3789; 0.1750 0.6185 0.6209; 0.1032 0.6278 0.8700; 0.0749 0.9041 0.2017; 0.1883 0.9074 0.4327; 0.0720 0.8946 0.6626; 0.1446 0.8750 0.9007; 0.3960 0.1568 0.1248; 0.3768 0.1158 0.3773; 0.4277 0.1339 0.6234; 0.3558 0.1112 0.8754; 0.4135 0.3636 0.4009; 0.3196 0.3506 0.6741; 0.3966 0.3616 0.9246; 0.3866 0.6211 0.1232; 0.3780 0.6238 0.3840; 0.4256 0.6327 0.6273; 0.3557 0.6184 0.8766; 0.3201 0.8612 0.1619; 0.4295 0.8601 0.4146; 0.3263 0.8558 0.6694; 0.3973 0.8644 0.9206; 0.6387 0.1412 0.1326; 0.6270 0.1369 0.3831; 0.6763 0.1168 0.6269; 0.6018 0.1356 0.8833; 0.5451 0.4105 0.1690; 0.6656 0.3904 0.4089; 0.5689 0.3964 0.6651; 0.6446 0.3907 0.9158; 0.6320 0.6432 0.1276; 0.6192 0.6444 0.3765; 0.6747 0.6159 0.6181; 0.6077 0.6358 0.8757; 0.5677 0.9109 0.1735; 0.6821 0.8987 0.4167; 0.5747 0.8933 0.6680; 0.6404 0.8901 0.9209; 0.8787 0.1268 0.1418; 0.8698 0.1054 0.3836; 0.9249 0.1312 0.6235; 0.8462 0.1238 0.8746; 0.8055 0.3559 0.1699; 0.9215 0.3525 0.4218; 0.8192 0.3545 0.6667; 0.8976 0.3619 0.9186; 0.8790 0.6119 0.1247; 0.8669 0.6058 0.3741; 0.9232 0.6314 0.6215; 0.8546 0.6129 0.8755; 0.8234 0.8533 0.1642; 0.9333 0.8449 0.4229; 0.8219 0.8548 0.6654; 0.8809 0.8557 0.9034"}}, "run_times": ["tighter r²SCAN+rVV10 relaxations of the phases in our DFT code, 6 runs (95 atoms): 63 to 137 s each on 8 vCPUs (AMD EPYC 9755, Intel Xeon).", "one route's r²SCAN+rVV10 relaxations and elastic bands in our DFT code, with starts and steps from PET-MAD, 4 runs (95 atoms): 1,087 to 2,649 s each on 8 vCPUs (AMD EPYC 9755).", "a search for paths with PET-MAD, and its r²SCAN+rVV10 saddles in our DFT code, 2 runs (95 atoms): 2,079 to 3,199 s each on 16 vCPUs (AMD EPYC 9755).", "r²SCAN+rVV10 single points in our DFT code, with a search for lower electronic states and Bader charges (95 atoms): 2,481 s on 8 vCPUs (AMD EPYC 9755).", "the phases, bands and saddle relaxed again in r²SCAN, in our DFT code, with steps from PET-MAD (95 atoms): 2,864 s on 8 vCPUs (AMD EPYC 9755).", "tighter r²SCAN relaxations of the phases in our DFT code (95 atoms): 390 s on 8 vCPUs (AMD EPYC 9755).", "r²SCAN single points in our DFT code, with a search for lower electronic states (95 atoms): 1,255 s on 8 vCPUs (AMD EPYC 9755).", "the phases, bands and saddle relaxed again in PBEsol, in our DFT code, with steps from PET-MAD (95 atoms): 3,197 s on 8 vCPUs (AMD EPYC 9755).", "tighter PBEsol relaxations of the phases in our DFT code (95 atoms): 235 s on 8 vCPUs (AMD EPYC 9755).", "PBEsol single points in our DFT code, with a search for lower electronic states (95 atoms): 1,182 s on 8 vCPUs (AMD EPYC 9755).", "the phases, bands and saddle relaxed again in LDA, in our DFT code, with steps from PET-MAD (95 atoms): 2,914 s on 8 vCPUs (AMD EPYC 9755).", "tighter LDA relaxations of the phases in our DFT code (95 atoms): 352 s on 8 vCPUs (AMD EPYC 9755).", "LDA single points in our DFT code, with a search for lower electronic states (95 atoms): 980 s on 8 vCPUs (AMD EPYC 9755).", "HSE06 single points in our DFT code, with a search for lower electronic states (95 atoms): 83 s on one H100.", "r²SCAN+rVV10 single points in our DFT code, with a search for lower electronic states and Berry phases (95 atoms): 3,862 s on 8 vCPUs (AMD EPYC 9755).", "r²SCAN single points in our DFT code, with a search for lower electronic states and Berry phases (95 atoms): 3,946 s on 8 vCPUs (AMD EPYC 9755).", "PBEsol single points in our DFT code, with a search for lower electronic states and Berry phases (95 atoms): 2,558 s on 8 vCPUs (AMD EPYC 9755).", "LDA single points in our DFT code, with a search for lower electronic states and Berry phases (95 atoms): 2,572 s on 8 vCPUs (AMD EPYC 9755)."]}